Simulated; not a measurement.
{"formula": "ZrRhCuAl", "space_group": "F-43m", "property": "optical response and colour of a metal", "method": {"name": "r²SCAN", "program": "dft", "known_error": "In our tests on 21 metals, its reflectance near 633 nm missed the measured one by 4 percentage points in the median, but by 19 to 28 in copper, TiN and AuAl₂, and in an earlier test by 38 in VN."}, "notes": ["The spectrum is that of independent particles, without local fields or spin–orbit coupling. The free electrons' damping isn't calculated, but taken as 0.1 eV. The transitions between bands are smeared by 0.1 eV, and their lifetimes, which would smooth peaks and dips, are left out.", "A reflectance is a flat surface's at normal incidence, and the colour is that of its mirror reflection in daylight. They and ε are means over polarisations. The film is free-standing and has that mean ε, and the sunlight is AM1.5G. The sphere is far smaller than the wavelength, and a value for a range is a mean over photon energy. The dip is the lowest clear local minimum from 390 to 750 nm, and its place is only rough.", "r²SCAN puts the filled d bands of Cu too high, so any transitions from them begin too low, in a true metal by some tenths of an eV.", "The lowest plasmon is taken as the first energy at which ε₁ rises through zero with an ε₂ under 2, or under 5 if that zero is sharp. The strongest peak of energy loss can lie far higher. Over 8 eV ε₁ often grazes zero, so the plasmon can be many eV wide, and another zero could have counted. Its energy hasn't been tested against measurement."], "structure": {"cell": {"a": 6.272}, "sites": [["Zr", "4a", 0, 0, 0], ["Rh", "4c", 0.25, 0.25, 0.25], ["Cu", "4d", 0.75, 0.75, 0.75], ["Al", "4b", 0.5, 0.5, 0.5]], "relaxed_in": "r²SCAN", "starting_structure": "a calculated one from the Open Quantum Materials Database"}, "values": {"unscreened_plasma_energy_of_free_electrons_eV": 4.19, "lowest_plasmon_eV": 15.17, "interband_onset_eV": null, "reflectance_percent": {"450 nm": 51, "550 nm": 45, "633 nm": 36, "650 nm": 35}, "permittivity_at_633_nm": {"ε1": 8.2, "ε2": 9.9}, "dip_in_reflectance": {"wavelength_nm": 650, "reflectance_percent": 35}, "interband_ε2": {"0.5 eV": 29, "0.75 eV": 7.3, "1 eV": 26, "1.25 eV": 36, "1.5 eV": 17, "2 eV": 10, "3 eV": 16, "5 eV": 15}, "colour_CIELAB": {"L*": 72, "a*": -4, "b*": -6, "C*": 7}, "sunlight_absorbed_by_an_opaque_piece_percent": 49, "daylight_through_a_10_nm_film_percent": 28, "absorption_of_a_small_sphere_in_water_um2_per_um3": {"400 to 700 nm": 12, "700 to 1350 nm": 6.8}, "mean_interband_ε2_from_800_to_2500_nm": 21}, "ground_state": {"method": "r²SCAN", "program": "dft", "energy_above_hull_meV_per_atom": 61, "magnetic_order": "none"}, "notes_on_the_results": {"notes": ["The mean ε₁ first rises through zero at 0.81 eV, but with an ε₂ of 11 that is too damped to count as a plasmon. The lowest zero that is sharp, or has little loss, is the plasmon at 15.17 eV.", "Up to 8 eV, the mean ε₂ of the transitions between bands has local peaks of 36 at 1.2 eV, 21 at 2.7 eV and 16 at 4.5 eV. It is already over 1 at 0.3 eV, the lowest energy that is looked at, so no onset is given. A clear window, in which it stays under 1 just above the plasmon, is looked for only where the plasmon lies under 5 eV.", "Between 0.5 and 5 eV, a small sphere of it in water absorbs with its most prominent peak at 3.76 eV, where its cross-section for each volume is 32 μm² per μm³ and ε is 1.0 + 10i. The sphere's plasmon needs ε₁ near −3.5 and a small ε₂."]}, "run_times": {"this_property": ["r²SCAN single point with independent-particle optics (4 atoms, 1,024 k-points, 56 bands, k·p interpolation between the k-points): 27 s on 4 vCPUs (AMD EPYC)."]}}